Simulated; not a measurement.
{"formula": "Mn(BH4)2", "space_group": "P-4n2", "property": "magnetic ground state among collinear orders", "method": {"name": "r²SCAN", "program": "dft", "known_error": "On insulators without a U in our tests, it told rightly whether a magnet has a net moment or is an antiferromagnet in 124 of 135, missed measured ordered moments by 0.4 μB on average, and gave an order to 9 of 22 that really have none. Its competing phases and elements may have used one too. Put on one zero, their energies agreed within 0.13 meV per atom in nine of ten, but about one magnetic run in fifty ended in another state."}, "notes": ["The moments are spins alone, and a site's is that within a sphere whose radius is about 0.4 of its atom's shortest bond.", "The measured crystal that matches it was made under high pressure, and may be only metastable at normal pressure.", "A real form can lie above another if it is made at high pressure or temperature. DFT can also misrank two forms, as r²SCAN puts rutile above anatase, and hcp Co above bcc."], "caution": "Some of these results are doubtful; see the notes after them.", "values": {"magnetic_order": "antiferromagnetic", "kind_of_order_is_decided_in_this_method": true, "net_moment_μB_per_formula_unit": 0.0, "site_moments_μB": {"Mn": [4.0, -4.0]}, "list_of_orders": [{"order": "the ground state's order (spins opposed in all of the Mn–Mn pairs at 4.91 Å, none at 5.55 Å and none at 5.91 Å)", "energy_meV_per_magnetic_atom": -42}, {"order": "spins opposed in half of the Mn–Mn pairs at 4.91 Å, all at 5.55 Å and all at 5.91 Å", "energy_meV_per_magnetic_atom": -41}, {"order": "spins opposed in half of the Mn–Mn pairs at 4.91 Å, all at 5.55 Å and none at 5.91 Å", "energy_meV_per_magnetic_atom": -22}, {"order": "spins opposed in half of the Mn–Mn pairs at 4.91 Å, half at 5.55 Å and none at 5.91 Å", "energy_meV_per_magnetic_atom": -22}, {"order": "parallel spins", "energy_meV_per_magnetic_atom": 0}]}, "structure": {"cell": {"a": 5.552, "c": 5.908}, "sites": [["Mn", "2a", 0, 0, 0], ["B", "4f", 0.2503, 0.2497, 0.25], ["H", "8i", 0.0356, 0.2188, 0.2848], ["H", "8i", 0.1411, 0.6714, 0.9149]], "relaxed_in": "r²SCAN", "starting_structure": "a measured one from the Crystallography Open Database"}, "ground_state": {"method": "r²SCAN", "program": "dft", "energy_above_hull_meV_per_atom": 6}, "notes_on_the_results": {"notes": ["By their coarse meshes of k-points, the list's energies can be several meV off.", "The crystal lies 6 meV per atom above another structure of this formula, one from the Materials Project in space group I4_1/acd.", "Spins are opposed in all of the Mn–Mn pairs at 4.91 Å and in none at 5.55 Å. The spins form alternating (001) layers, 3.0 Å apart.", "This is the lowest state found from eight collinear starts. The list's distances and energies, per Mn, are from rougher runs with fewer k-points, on the structure relaxed from parallel spins. With the full k-points, and relaxed only where that promised a gain, this state lies 42 meV per Mn below parallel spins. Relaxing this order promised next to no gain, so its structure is the one to which the parallel start relaxed. The list leaves out further states, from −22 up.", "Without a U, the gap in r²SCAN of a compound with moments on an open d shell can be several times too narrow."]}}